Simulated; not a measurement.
{"formula": "Y3Mg3IrCuAu", "space_group": "P-6", "property": "electric field gradients and quadrupole couplings", "method": {"name": "r²SCAN", "program": "dft", "known_error": "These runs use's own PAW data, which differ from the ground state's."}, "notes": ["The gradients are for atoms at rest. Vzz is the tensor's principal value of largest size. A coupling is the size of eQVzz/h, for the isotope's tabulated quadrupole moment Q (Stone, IAEA, INDC(NDS)-0833, 2021).", "Spin–orbit coupling is left out, which can move the gradients at and beside Ir and Au. In our tests it moved some heavy elements' by next to nothing, and Bi's in Bi₂Se₃ by over half."], "caution": "Some of these results are doubtful; see the notes after them.", "values": {"sites": {"Y": {"Vzz_1e21_V_per_m2": 4.73, "asymmetry": 0.54}, "Mg": {"Vzz_1e21_V_per_m2": -0.52, "asymmetry": 0.1, "isotope": "25Mg", "quadrupole_coupling_size_MHz": 2.5, "highest_NQR_line_MHz": 0.748}, "Ir": {"Vzz_1e21_V_per_m2": 26.7, "asymmetry": 0.0, "isotope": "191Ir", "quadrupole_coupling_size_MHz": 527, "highest_NQR_line_MHz": 264}, "Cu": {"Vzz_1e21_V_per_m2": 0.79, "asymmetry": 0.0, "isotope": "63Cu", "quadrupole_coupling_size_MHz": 4.2, "highest_NQR_line_MHz": 2.1}, "Au": {"Vzz_1e21_V_per_m2": 15.3, "asymmetry": 0.0, "Vzz_axis": "along c", "isotope": "197Au", "quadrupole_coupling_size_MHz": 202, "highest_NQR_line_MHz": 101}}}, "structure": {"cell": {"a": 7.521, "c": 3.95}, "sites": [["Y", "3j", 0.3133, 0.0708, 0], ["Mg", "3k", 0.0899, 0.6665, 0.5], ["Ir", "1b", 0, 0, 0.5], ["Cu", "1c", "1/3", "2/3", 0], ["Au", "1f", "2/3", "1/3", 0.5]], "relaxed_in": "r²SCAN", "starting_structure": "a calculated one from the Open Quantum Materials Database"}, "ground_state": {"method": "r²SCAN", "program": "dft", "energy_above_hull_meV_per_atom": 0, "magnetic_order": "none"}, "notes_on_the_results": {"notes": ["By Löwdin's projections in the DFT code, Au's d orbitals hold 9.66 electrons, and dxy + dx²−y² − (dxz + dyz)/2 − dz² is 0.00, with z along the axis of Vzz. These counts move charge from anions to cations, so they compare only between sites with like neighbours, and to about 0.03 electron. A positive imbalance makes Vzz more positive, but uneven p orbitals, which aren't counted, often outweigh it.", "The gradient at Au is less sure than the known error says. Those of linear gold(I) were 11 to 38% too small, and those of square-planar gold(III) up to 1.9 mm/s off, most of all where the measured one is near zero.", "The gradient at Ir is less sure than the known error says.", "At Y, Mg, Ir and Cu, a coarser mesh of k-points may change the gradient by up to a quarter, or by 0.04 × 10²¹ V/m² where it is small."]}, "run_times": {"this_property": ["r²SCAN single point with electric field gradients (9 atoms, 2,541 k-points): 68 s on 4 vCPUs (Intel Xeon).", "r²SCAN single point with electric field gradients on a coarser k-mesh as a check (9 atoms, 1,200 k-points): 58 s on 4 vCPUs (Intel Xeon).", "r²SCAN single point (9 atoms, 588 k-points): 42 s on 4 vCPUs (AMD EPYC).", "Together these used 11 vCPU-minutes."]}}